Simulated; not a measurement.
{"formula": "Ti3V3Sb2", "space_group": "Pmm2", "property": "magnetic moments under pressure", "method": {"name": "r²SCAN, from cells of slightly less and more volume with the shape and atoms relaxed, at 0 K", "program": "dft", "known_error": "In our tests of r²SCAN on three strongly magnetic metals, the net moment's fall with pressure was within 12% of the measured one in two of them, but three times too small in YFe₂, and in 29 crystals whose d ln m/d ln V was 1 or more, another meta-GGA found no magnetic order in half, and typically differed by a factor of two in the rest."}, "notes": ["r²SCAN can give V, Cr or Mn moments that are too large, or that the real metal lacks, and may then make it far too soft. In one test, on ten metals in which a third or more of the atoms were of those elements and had at least 1 μB, three bulk moduli were 24 to 43% below the measured ones, and the rest within 18%.", "The values leave out spin–orbit coupling.", "The remaining notes are on the crystal's structure and ground state.", "r²SCAN can give a metal moments that are too large, or that the real one lacks, and can choose the wrong order.", "r²SCAN's large moments on V made several metals' volumes over 5% too large in our tests."], "caution": "The crystal's structure or ground state is in some doubt; see the notes after the results.", "structure": {"cell": {"a": 5.099, "b": 5.082, "c": 5.101}, "sites": [["Ti", "1a", 0, 0, 0], ["Ti", "2h", 0.5, 0.2494, 0.2535], ["V", "1a", 0, 0, 0.5014], ["V", "2f", 0.2489, 0.5, 0.7548], ["Sb", "1b", 0, 0.5, 0.2569], ["Sb", "1c", 0.5, 0, 0.7514]], "relaxed_in": "r²SCAN", "starting_structure": "a calculated one from the Open Quantum Materials Database"}, "values": {"log_moment_slope_with_log_volume": 5.16, "hydrostatic_bulk_modulus_GPa": 114}, "ground_state": {"method": "r²SCAN", "program": "dft", "energy_above_hull_meV_per_atom": 44, "magnetic_order": "antiferromagnetic"}, "notes_on_the_results": {"notes": ["With 2% less and more volume (steps of 0.02 in ln V), and the shape and atoms relaxed, in the same magnetic order, the pressure changes by +2.40 and −2.17 GPa, which is a bulk modulus of 114 GPa. Each 1% of volume changes a by 0.26%, b by 0.35% and c by 0.39%.", "The integral of the spin density's size, which is 0.77 μB per atom, changes by −10.40% when squeezed and by +10.26% when stretched, so d ln m/d ln V is 5.16.", "The remaining notes are on the crystal's structure and ground state.", "In its magnetic order, a distortion strains the crystal by up to 1.0% and shifts atoms by up to 0.04 Å, which is averaged out in the structure that is given."]}, "run_times": {"this_property": ["r²SCAN relaxation in a fixed cell, 9 runs (16 atoms, 350 k-points, spin-polarised): from 70 s (3 steps) to 4.5 min (5 steps) on 16 vCPUs, summing to 24 min."]}}